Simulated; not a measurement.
{"formula": "Ta4Co5Sb5", "space_group": "I-4", "property": "refractive index and optical absorption", "method": {"name": "r²SCAN by independent particles, moved to HSE06's gap, without excitons, local fields, phonons or spin–orbit coupling", "program": "dft", "known_error": "In our tests on 54 crystals with direct gaps over 1.2 eV, it missed the refractive index measured below the gap by 3% on average, while Abbe numbers were about a quarter too high, and absorption near the edge was often only half the measured."}, "notes": ["If p, d or f levels of Sb form a band edge, spin–orbit coupling mixes them, which can brighten a weak or forbidden transition, though not one that parity forbids.", "The onsets share the error of HSE06's gap. In our tests on eight compounds of Cr, Fe, Co or Ni without moments, HSE06's gap was always wider than the measured one, by 0.5 to 2.3 eV, about as much as it lay above plain r²SCAN's.", "Coordinates of k are in the reciprocal axes of the conventional cell.", "The remaining notes are on the crystal's structure and ground state.", "The gap in r²SCAN is typically 20 to 30% too narrow, by our tests."], "caution": "Some of these results are doubtful; see the notes after them.", "structure": {"cell": {"a": 9.262, "c": 5.913}, "sites": [["Ta", "8g", 0.0965, 0.199, 0.2546], ["Co", "2a", 0, 0, 0], ["Co", "8g", 0.1081, 0.7133, 0.4781], ["Sb", "2c", 0, 0.5, 0.25], ["Sb", "8g", 0.0913, 0.2177, 0.7556]], "relaxed_in": "r²SCAN", "starting_structure": "a calculated one from the Open Quantum Materials Database"}, "values": {"refractive_index_at_long_wavelengths": 4.06, "electronic_permittivity": 16.5, "refractive_index_at_589_nm": 5.33, "refractive_index_at_589_nm_by_polarisation": {"across c": 5.32, "along c": 5.34}, "birefringence_at_long_wavelengths": 0.014, "birefringence_at_589_nm": 0.023, "abbe_number": null, "onset_of_direct_absorption_at_1_per_μm_eV": 1.95, "onset_above_band_gap_eV": 0.42, "onset_of_direct_absorption_at_10_per_μm_eV": 2.23, "direct_absorption_at_589_nm_per_μm": 4.8, "efficiency_of_an_ideal_solar_cell_0.5_μm_thick_by_direct_absorption_percent": 17.8}, "ground_state": {"method": "r²SCAN", "program": "dft", "energy_above_hull_meV_per_atom": 0, "magnetic_order": "none"}, "notes_on_the_results": {"notes": ["Every transition is moved up by 0.43 eV, which makes the least direct gap 1.87 eV, as in HSE06. The band gap in HSE06 is 1.52 eV, and without phonons nothing is absorbed between the two.", "The transition across r²SCAN's least direct gap, at a point near k = (0, 0, 0.67), is forbidden or nearly so: its Kane energy 2|p|²/m is under 0.01 eV. The first transition at that point whose mean Kane energy is 1 eV or more lies 0.97 eV higher.", "The polarisations' onsets lie close together: their spread, from where one reaches 1 per μm to where all do, is 0.03 eV.", "Up to 9 eV, the mean ε₂, smoothed by 0.1 eV, has a peak of 30 at 2.9 eV.", "Light of 589 nm lies above the direct gap, so the index there is the real part of a complex one, which we haven't tested and which can change fast with the wavelength. The mean index rises by 1.1337 from 656 to 486 nm, for an Abbe number of 3.8, which doesn't count, since the crystal absorbs at or near those wavelengths.", "Sunlight (AM1.5G) offers 28.3 mA/cm² above the band gap of 1.52 eV, of which a film 500 nm thick on a mirror, with no reflection at its front, absorbs 16.0 by direct transitions. With only the radiative loss of a perfect absorber with that gap, a film's efficiency would be 17.8%. With so indirect a gap a real film also absorbs with a phonon's help, as silicon does, and could be far more efficient."]}, "run_times": {"this_property": ["HSE06 single point with band energies (14 atoms, 81 k-points, bands at 4 k-points): 63 s on 16 vCPUs (AMD EPYC).", "r²SCAN single point with independent-particle optics (14 atoms, 81 k-points, 202 bands, k·p interpolation between the k-points): 2.0 min on 4 vCPUs (AMD EPYC).", "r²SCAN single point with independent-particle optics (14 atoms, 81 k-points, 1 k-point for the optics, 65 empty bands): 37 s on 4 vCPUs (AMD EPYC).", "Together these used 27 vCPU-minutes."]}}